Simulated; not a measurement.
{"formula": "InSb", "space_group": "F-43m", "property": "a dopant's or impurity's charge states, levels and formation energy", "of": {"defect": "Na on In's site"}, "series": ["Guests on In's site in InSb (F-43m)", "Na on In's site in different crystals"], "results": {"r²SCAN+rVV10": {"method": {"name": "r²SCAN+rVV10 supercell at one k-point, searched from several starting structures in PBEsol, corrected for its size, and set against HSE06's band edges, with the energies of the states that are stable or nearly so from a larger supercell of 128 atoms at four k-points", "program": "VASP 6.6.1 for the supercells and the alignment of the band edges, and our DFT code for the host's permittivities, gap in HSE06 and competing phases, with our own scripts for the search, the relaxations and the size correction", "known_error": "As it's run here, against 16 measured levels of s and p elements on a site (12 in Si or Ge), this method was 0.09 eV off on average, or 7% of the gap (34% at worst), where guessing mid-gap is 31% off. That passed our mark. It gave no value for 2 more. For impurities of all sorts it missed our pass mark in Ge, since it lacked over a fifth of the levels and it often mistook the change from one guest to another: 29 levels were 24% of the gap off on average, and mostly too high. The tests of the method as it's run here weren't blind: the calculation, and our rules for which values count, were refined after results on those cases had been seen, though nothing was fitted to them. Formation energies were checked only for 8 interstitial 3d metals in Si, and were 0.43 eV (16%) from measured ones on average, and mostly too low.", "formation_energies": "They are VASP's, all raised by 0.05 eV, which is our DFT code's difference from it on single points at a charge of −2, each with its own elements. That is because VASP's PAW files here are lighter."}, "values": {"host_band_gap_in_HSE06_eV": 0.36, "stable_charges": null, "transition_levels": [{"charges": "0/-1", "above_valence_band_eV": null, "below_conduction_band_eV": null}, {"charges": "-1/-2", "above_valence_band_eV": null, "below_conduction_band_eV": null}], "formation_energy_with_fermi_level_at_valence_band_top_eV": {"0": 2.23, "-1": null, "-2": 2.48}, "formation_energy_with_fermi_level_in_mid_gap_eV": null, "growth_for_these_energies": {"favours_the_defect": "most", "chemical_potentials_from_elements_at_0_K_eV": {"Na": -0.89, "In": -0.41}, "in_equilibrium_with": ["elemental Sb", "solid Na₃InSb₂ from the Materials Project"]}, "unpaired_electrons": {"0": 0, "-1": 1, "-2": 0}}, "bader_charges": {"method": "Bader's partition of r²SCAN+rVV10's density in our DFT code, on VASP's structures and spins, in units of e. They are usually much smaller than formal charges.", "by_the_cell's_charge": {"0": {"guest": 0.81, "atom_that_it_replaces": 0.53, "nearest_neighbours": [{"element": "Sb", "count": 4, "mean_charge": -0.55, "in_the_perfect_crystal": -0.53}]}, "−2": {"guest": 0.81, "atom_that_it_replaces": 0.53, "nearest_neighbours": [{"element": "In", "count": 3, "mean_charge": 0.41, "in_the_perfect_crystal": 0.53}, {"element": "Sb", "count": 6, "mean_charge": -0.61, "in_the_perfect_crystal": -0.53}]}}}, "second_code": {"method": "Our DFT code repeated the stable states in r²SCAN+rVV10 as single points on VASP's structures and spins, with its own PAW files and its own energies of the elements. It then searched each for a lower electronic state, with the spin free and the atoms held. The structures, the band edges, any change in a larger supercell and any hydrogen-like estimate are taken from the first calculation, so those aren't checked.", "search_by_charge": {"0": "It found no state more than 0.05 eV lower.", "−2": "It found no state more than 0.05 eV lower."}}}, "HSE06": {"method": {"name": "HSE06 supercell at one k-point, with the atoms relaxed from where r²SCAN+rVV10 left them after a search in PBEsol, and corrected for its size, with r²SCAN+rVV10's changes of energy in a larger supercell of 128 atoms at four k-points", "program": "Our DFT code, after the semilocal runs in VASP 6.6.1, with our own scripts for the search, the relaxations and the size correction", "known_error": "As it's run here, against 18 measured levels of s and p elements on a site (13 in Si or Ge), this method was 0.08 eV off on average, or 9% of the gap (36% at worst), and mostly too high, where guessing mid-gap is 32% off. That passed our mark. For impurities of all sorts it missed our pass mark in Ge, since it lacked over a fifth of the levels and it often mistook the change from one guest to another: 30 levels were 24% of the gap off on average, and mostly too high. The tests of the method as it's run here weren't blind: the calculation, and our rules for which values count, were refined after results on those cases had been seen, though nothing was fitted to them."}, "values": {"host_band_gap_eV": 0.36, "stable_charges": [0, -1, -2], "further_charges_may_be_stable": true, "transition_levels": [{"charges": "0/-1", "above_valence_band_eV": null, "below_conduction_band_eV": null}, {"charges": "-1/-2", "above_valence_band_eV": null, "below_conduction_band_eV": null}]}}, "DD-RSH-CAM": {"method": {"name": "DD-RSH-CAM supercell at one k-point, with the atoms relaxed from where r²SCAN+rVV10 left them after a search in PBEsol, and corrected for its size, with r²SCAN+rVV10's changes of energy in a larger supercell of 128 atoms at four k-points", "program": "Our DFT code, after the semilocal runs in VASP 6.6.1, with our own scripts for the search, the relaxations and the size correction", "known_error": "As it's run here, against 16 measured levels of s and p elements on a site (13 in Si or Ge), this method was 0.10 eV off on average, or 10% of the gap (42% at worst), and mostly too high, where guessing mid-gap is 31% off. That passed our mark. It gave no value for 2 more. For impurities of all sorts it missed our pass mark in Ge, since it lacked over a fifth of the levels and it often mistook the change from one guest to another: 30 levels were 23% of the gap off on average, and mostly too high. The tests of the method as it's run here weren't blind: the calculation, and our rules for which values count, were refined after results on those cases had been seen, though nothing was fitted to them."}, "values": {"host_band_gap_eV": 0.44, "stable_charges": null, "transition_levels": [{"charges": "0/-2", "above_valence_band_eV": null, "below_conduction_band_eV": null}]}}}, "agreement": "This defect has settled charges or levels only in HSE06, so no other functional confirms them. At a charge of 0 and −1 the two hybrids ended in different structures. Each tried the other's only where its notes say so, and no value of r²SCAN+rVV10's comes from either.", "explaining_quantities": {"about": "These are for the first supercell, and the charges that came out stable, except those whose energy is only an estimate. Each functional relaxes from the last one's structure, and stops once it's predicted to gain under 8 meV more (16 in r²SCAN, after its first step), so distances may be a few hundredths of an Å off its own minimum, or still the last one's. One k-point can split bonds that should be equal, by as much as 6% for a soft centre in a narrow gap, and so a splitting of that size doesn't show a real distortion. A guest's move off its site may be false too. Orbitals are Kohn–Sham ones at the supercell's one k-point, which misses the band edges, and count from that functional's own valence-band top with no correction for the cell's charge, so they aren't transition levels. The nearest atoms needn't all be bonded.", "host_band_edges_on_r²SCAN+rVV10's_structure_with_the_mean_potentials_aligned": {"r²SCAN+rVV10": {"valence_band_top_eV": 0.0, "conduction_band_bottom_eV": 0.11}, "HSE06": {"valence_band_top_eV": -0.2, "conduction_band_bottom_eV": 0.16}}, "host_static_permittivity_in_HSE06_principal_values": [16.0, 16.0, 16.0], "r²SCAN+rVV10": {"moments_and_shares": "within VASP's atomic spheres", "nearest_atoms_of_the_replaced_atom_Å": {"Sb": [2.82, 2.82, 2.82, 2.82]}, "by_charge": {"0": {"is_settled": false, "nearest_atoms_Å": {"Sb": [2.92, 2.93, 2.95, 3.35], "In": [3.62]}, "guest_off_its_site_Å": 1.33, "largest_move_of_a_host_atom_Å": 0.74, "the_cell's_moment_μB": 0, "highest_filled_orbital": {"eV": -0.27, "percent_on_the_guest": 1}, "lowest_empty_orbital": {"eV": 0.19, "percent_on_the_guest": 1}}, "-2": {"is_settled": false, "nearest_atoms_Å": {"Sb": [3.02, 3.03, 3.03, 3.34, 3.37, 3.39], "In": [3.11, 3.11, 3.12]}, "guest_off_its_site_Å": 2.48, "largest_move_of_a_host_atom_Å": 0.79, "the_cell's_moment_μB": 0, "highest_filled_orbital": {"eV": 0.07, "percent_on_the_guest": 0}, "lowest_empty_orbital": {"eV": 1.24, "percent_on_the_guest": 0}}}}, "HSE06": {"moments_and_shares": "Hirshfeld's and Voronoi's, in our DFT code", "nearest_atoms_of_the_replaced_atom_Å": {"Sb": [2.82, 2.82, 2.82, 2.82]}, "by_charge": {"0": {"is_settled": false, "nearest_atoms_Å": {"Sb": [2.97, 2.98, 3.03, 3.03]}, "guest_off_its_site_Å": 0.87, "largest_move_of_a_host_atom_Å": 0.78, "the_cell's_moment_μB": 0, "highest_filled_orbital": {"eV": -0.3, "percent_on_the_guest": 4}, "lowest_empty_orbital": {"eV": 0.39, "percent_on_the_guest": 6}}, "-1": {"is_settled": false, "nearest_atoms_Å": {"Sb": [2.86, 2.87, 2.91, 2.97]}, "guest_off_its_site_Å": 0.61, "largest_move_of_a_host_atom_Å": 0.56, "the_cell's_moment_μB": 1, "moment_on_the_guest_μB": 0.04, "highest_filled_orbital": {"eV": -0.07, "percent_on_the_guest": 2}, "lowest_empty_orbital": {"eV": 0.46, "percent_on_the_guest": 8}}, "-2": {"is_settled": false, "nearest_atoms_Å": {"Sb": [3.0, 3.01, 3.02, 3.36, 3.39, 3.4], "In": [3.12, 3.12, 3.12]}, "guest_off_its_site_Å": 2.45, "largest_move_of_a_host_atom_Å": 0.76, "the_cell's_moment_μB": 0, "highest_filled_orbital": {"eV": 0.01, "percent_on_the_guest": 1}, "lowest_empty_orbital": {"eV": 1.58, "percent_on_the_guest": 1}}}}, "DD-RSH-CAM": {"moments_and_shares": "Hirshfeld's and Voronoi's, in our DFT code", "nearest_atoms_of_the_replaced_atom_Å": {"Sb": [2.82, 2.82, 2.82, 2.82]}, "by_charge": {"0": {"is_settled": false, "nearest_atoms_Å": {"Sb": [2.92, 2.93, 2.94, 3.32], "In": [3.63]}, "guest_off_its_site_Å": 1.31, "largest_move_of_a_host_atom_Å": 0.74, "the_cell's_moment_μB": 0, "highest_filled_orbital": {"eV": -0.29, "percent_on_the_guest": 4}, "lowest_empty_orbital": {"eV": 0.38, "percent_on_the_guest": 5}}, "-2": {"is_settled": false, "nearest_atoms_Å": {"Sb": [2.99, 3.0, 3.01, 3.34, 3.37, 3.39], "In": [3.11, 3.11, 3.12]}, "guest_off_its_site_Å": 2.46, "largest_move_of_a_host_atom_Å": 0.81, "the_cell's_moment_μB": 0, "highest_filled_orbital": {"eV": 0.02, "percent_on_the_guest": 1}, "lowest_empty_orbital": {"eV": 1.58, "percent_on_the_guest": 1}}}}}, "structure": {"host": {"relaxed_in": "r²SCAN+rVV10", "relaxed_by": "our DFT code", "cell": {"a": 6.521}, "sites": [["In", "4a", 0, 0, 0], ["Sb", "4c", 0.25, 0.25, 0.25]], "starting_structure": "a measured one from the Crystallography Open Database"}, "defect_in_r²SCAN+rVV10": {"supercell_vectors_Å": [[9.781, 0.0, -9.781], [0.0, 9.781, -9.781], [9.781, 9.781, 0.0]], "the_16_nearest_atoms_from_the_guest_by_charge_Å": {"0, not settled": [["Sb", -1.49, -0.49, 2.47], ["Sb", 2.4, -0.83, -1.45], ["Sb", -1.09, 2.62, -0.8], ["Sb", 1.55, 2.34, 1.83], ["In", 0.36, -2.24, -2.82], ["In", -3.04, -2.11, 0.76], ["Sb", -1.3, -3.65, -0.95], ["In", -2.89, 1.3, -2.54], ["In", 3.7, -2.19, 0.63], ["Sb", -1.33, -0.46, -4.22], ["In", 0.22, -2.11, 3.96], ["Sb", -4.55, -0.46, -0.98], ["In", 3.59, 1.37, -2.67], ["Sb", 1.88, -3.67, 2.23], ["In", 0.22, 4.4, -2.54], ["In", -2.84, 4.29, 0.64]], "-2, not settled": [["Sb", -0.14, -0.05, 3.02], ["Sb", 3.03, -0.04, -0.13], ["Sb", 0.05, 3.03, 0.02], ["In", 1.66, -1.83, -1.9], ["In", -1.9, -1.83, 1.65], ["In", -1.81, 1.76, -1.83], ["Sb", -0.18, -3.33, -0.19], ["Sb", -3.36, -0.11, -0.19], ["Sb", -0.17, -0.11, -3.39], ["Sb", 2.56, 2.74, 2.53], ["In", 1.34, -1.79, 4.66], ["In", 4.69, -1.78, 1.31], ["In", -1.77, 4.71, 1.37], ["In", -1.85, 1.4, 4.69], ["In", 4.69, 1.4, -1.85], ["In", 1.4, 4.72, -1.8]]}}}, "notes": {"on all the methods": ["Charges from 0 to −2 were calculated, in a supercell of 54 atoms whose images lie 13.8 Å apart. There, at one mean-value k-point, away from Γ, VASP relaxed 44 defect structures with PBEsol, and then, with r²SCAN+rVV10, the best at each charge that the defect held. A relaxation stops, often at its first step in the second functional, once it is predicted to gain under 4 meV more in the first or 8 meV in the second (16 after its first step), and that gain is counted. One that runs out of steps may have up to 50 meV left. The size correction (after Kumagai and Oba) uses a static permittivity of 16.0, from our DFT code's perturbation theory with HSE06. That permittivity may not be converged. Of the structures in PBEsol, 28 began from random distortions, at charges of 0, −1 and −2, and one of these came to no usable end. Where PBEsol left other forms near the best there, the lowest few were relaxed in r²SCAN+rVV10 too. Last, one in PBEsol began from the best structure of a nearby charge. That stage found no clearly lower state that is counted. Since the first supercell's size can decide between close structures, two more of them, at a charge of 0, were relaxed in r²SCAN+rVV10 in a larger one too. No clearly lower state came of that.", "At a charge of −2 it has moved so far that it is really an interstitial beside a vacancy.", "This Na has no valence electron left to give once the defect's charge is −2, so at 0 the further holes are on the host's atoms.", "Only the nearest neighbours are listed, so longer bonds may be left out.", "Every value leaves out spin–orbit coupling.", "The host was relaxed with its symmetry kept. On a coarser k-mesh that both codes took, VASP's gap with the supercell's PAW files differs from our DFT code's in HSE06 by +0.021 eV (+5.8%), and in DD-RSH-CAM by +0.098 eV (+22.5%). The conduction-band bottom is set by our DFT code's gap, so depths below it from VASP's cells would change by as much against VASP's own.", "DD-RSH-CAM's share of exact exchange comes from the electronic permittivity in HSE06, since r²SCAN nearly closes the gap, and wasn't made self-consistent. Fitted to the screening in the random-phase approximation on r²SCAN's bands, its inverse range is 1.12 Å⁻¹.", "Spin–orbit coupling closes the host's gap in r²SCAN, or nearly does, and may invert its bands, so that gap's change may understate how far the edges move.", "The search can still miss a lower structure. In 91 settled defects of a random sample, twelve further random starting structures at each charge that they held lowered the least energy at some Fermi level by over 0.1 eV in 11, in r²SCAN's first supercell. The median of those falls was 0.4 eV (17% of the gap), and the largest 1.9 eV. Counting unstable charges too, 27 of 424 states fell by over 0.1 eV. This record's values include no such further random structures.", "To scale any error here, 0.1 eV is 28% of this crystal's gap in HSE06. The tests and other runs of ours that the methods' notes cite mostly used earlier builds of the programs."], "on r²SCAN+rVV10": ["Aligned by the mean electrostatic potential, HSE06's valence-band top lies 0.20 eV below r²SCAN+rVV10's, and its conduction-band bottom 0.05 eV above r²SCAN+rVV10's, whose gap is 0.11 eV with the supercell's settings. Spin–orbit coupling is left out, and may narrow that gap by up to a few tenths of an eV. Unless it is said below, a deep level stays put while those edges move, so its depth changes by that edge's shift.", "With r²SCAN+rVV10, VASP also relaxed the states that are stable or nearly so in a larger supercell, of 128 atoms whose images lie 18.4 Å apart, and corrected them likewise. That changed their energies by +0.13 eV at 0 and +0.13 eV at −2. In that cell they and the perfect crystal were last relaxed with four k-points in place of one, which by itself changed their energies by up to 0.04 eV, except that a state with a trapped or a widely spread carrier kept one, and takes that change from a state without it. One more state was run in that cell, but at a charge of −1, not every run there finished and came to rest, so its energy is less sure. The results include those changes, while the structures are the first cell's. Any other charge takes the change of the nearest one that was repeated. Counting from the valence-band top, the first cell alone gave (0/−2) at 0.12 eV. Not all of that is settled. A still larger cell might move the formation energy by up to as much again, either way.", "At a charge of 0 the hole has a wide orbital made of the band's own states, so that hole's energy is counted from the valence-band top, and moves with it from r²SCAN to HSE06.", "At a charge of −2, it has 6 Sb at 3.02 to 3.39 Å and 3 In at 3.11 Å, where In had 4 Sb at 2.82 Å (of which 1 Sb is now 4.52 Å away), and lies 2.5 Å off the site, and one Sb atom has moved 0.8 Å towards the defect's site. At a charge of 0, it has 4 Sb at 2.92 to 3.35 Å, where In had 4 Sb at 2.82 Å, and lies 1.3 Å off the site, and 2 Sb atoms have moved 0.7 Å off their sites.", "No run was made at a positive charge, since the search stops where PBEsol shows no level of the defect's own for more holes, so such a state isn't ruled out.", "The charge −1 may be stable, since it gives way only to a state with a further hole in a wide orbital, which so small a cell favours. So its energy and levels aren't settled. That charge may be the lowest in mid-gap, so the energy there isn't settled.", "These numbers aren't settled, and are only for information. The charges that came out stable are 0 and −2. With the Fermi level at the valence-band top, the formation energy came out at 2.38 eV at a charge of −1. Counted from the valence-band top, the runs put the level (0/−2) at 0.12 eV. In mid-gap the formation energy came out at 2.12 eV.", "Its structure at a charge of −1 isn't described here, and may differ by bonds that are broken or made.", "The chemical potentials rest on energies at 0 K in r²SCAN+rVV10, by our DFT code, of the elements, the host and any competing phases, each relaxed within its symmetry and searched for lower magnetic states in small cells. Those phases were picked from lists of known and predicted crystals by earlier calculations and learned potentials' estimates, so one may have been missed. Unmeasured cells that seem to be only the host with a little of the guest weren't counted."], "on HSE06": ["Our DFT code then relaxed the perfect cell and three of the defect's structures in HSE06, on the same lattice but without dispersion forces. The perfect cell's atoms hardly moved. The valence-band top is the perfect cell's highest level, moved by HSE06's step from its k-point to the true top, and the gap of 0.4 eV is HSE06's by our DFT code. Spin–orbit coupling is left out, and may narrow that gap by up to a few tenths of an eV.", "A carrier is widely spread in the hybrid. In so small a cell such a hole's exchange with itself and the size correction tend to make its level too deep, and it may really be shallow. Such an electron's level is less sure. The levels beside a charge of −1 aren't settled.", "At each structure's end our DFT code searched for a lower electronic state, with the net spin free. The atoms were held in that search, so it can miss a state that is lower only once they have moved. For the states that count it found none more than 0.03 eV lower.", "With r²SCAN+rVV10, VASP also relaxed the states that are stable or nearly so in a larger supercell, of 128 atoms whose images lie 18.4 Å apart, and corrected them likewise. That changed their energies by +0.13 eV at 0 and +0.13 eV at −2. In that cell they and the perfect crystal were last relaxed with four k-points in place of one, which by itself changed their energies by up to 0.04 eV, except that a state with a trapped or a widely spread carrier kept one, and takes that change from a state without it. One more state was run in that cell, but at a charge of −1, not every run there finished and came to rest, so its energy is less sure. HSE06 wasn't run in that cell, and its energies at those charges are given the same changes. Any other charge takes the change of the nearest one that was repeated.", "As the Fermi level rises through the gap, the defect's charge goes from 0 to −1, then −2. (0/−1) isn't settled, and came out 0.15 eV above the valence-band top and 0.21 eV below the conduction-band bottom. (−1/−2) isn't settled, and came out 0.34 eV above the valence-band top and 0.03 eV below the conduction-band bottom. No positive state was found to be stable in the gap.", "Counting from the valence-band top, the study from r²SCAN+rVV10's energies, in the same gap, has (0/−2) at 0.12 eV. Not all of that study's levels are settled.", "At a charge of −2, it has 6 Sb at 3.00 to 3.40 Å and 3 In at 3.12 Å, where In had 4 Sb at 2.82 Å (of which 1 Sb is now 4.52 Å away), and lies 2.5 Å off the site, and one Sb atom has moved 0.8 Å towards the defect's site. At a charge of −1, with one unpaired electron and 43% of the atoms' spin on one Sb, it has 4 Sb at 2.86 to 2.97 Å, where In had 4 Sb at 2.82 Å, and lies 0.6 Å off the site. At a charge of 0, it has 4 Sb at 2.97 to 3.03 Å, where In had 4 Sb at 2.82 Å, and lies 0.9 Å off the site, and one Sb atom has moved 0.8 Å away from the defect's site.", "The defect's own relaxation in HSE06 gained 0.08 eV at 0, 0.10 eV at −1 and 0.02 eV at −2. At a charge of 0 and −1 a carrier has a wide orbital, which in so small a cell gains up to 0.07 eV too much by exchange with itself, so it may be bound that much less.", "No run was made at a positive charge, since the search stops where PBEsol shows no level of the defect's own for more holes, so such a state isn't ruled out. That near the conduction-band bottom, and at so high a charge, (−1/−2) may not lie in the gap at all, given the error of the correction for the cell's size.", "The search can miss holes that are trapped on separate anions, and the hybrid was given a further start for them only where its notes say so, on one choice of atoms. So a state with several holes may lie lower than any here, by some tenths of an eV or more, which would move or add levels on the valence band's side."], "on DD-RSH-CAM": ["Our DFT code then relaxed the perfect cell and three of the defect's structures in DD-RSH-CAM, on the same lattice but without dispersion forces. The perfect cell's atoms hardly moved. The valence-band top is the perfect cell's highest level, moved by DD-RSH-CAM's step from its k-point to the true top, and the gap of 0.4 eV is DD-RSH-CAM's by our DFT code. Spin–orbit coupling is left out, and may narrow that gap by up to a few tenths of an eV. DD-RSH-CAM's share of exact exchange falls from 100% at short range to 7% at long range, which is the inverse of the crystal's electronic permittivity, and is half way between at 0.4 Å.", "A carrier is widely spread in the hybrid. In so small a cell such a hole's exchange with itself and the size correction tend to make its level too deep, and it may really be shallow. The levels beside a charge of 0 aren't settled.", "At each structure's end our DFT code searched for a lower electronic state, with the net spin free. The atoms were held in that search, so it can miss a state that is lower only once they have moved. For the states that count it found none more than 0.03 eV lower.", "With r²SCAN+rVV10, VASP also relaxed the states that are stable or nearly so in a larger supercell, of 128 atoms whose images lie 18.4 Å apart, and corrected them likewise. That changed their energies by +0.13 eV at 0 and +0.13 eV at −2. In that cell they and the perfect crystal were last relaxed with four k-points in place of one, which by itself changed their energies by up to 0.04 eV, except that a state with a trapped or a widely spread carrier kept one, and takes that change from a state without it. One more state was run in that cell, but at a charge of −1, not every run there finished and came to rest, so its energy is less sure. DD-RSH-CAM wasn't run in that cell, and its energies at those charges are given the same changes. Any other charge takes the change of the nearest one that was repeated.", "As the Fermi level rises through the gap, the defect's charge seems to go from 0 to −2. (0/−2) isn't settled, and came out 0.22 eV above the valence-band top and 0.21 eV below the conduction-band bottom. It takes more than one electron at once, but there the charge −1 lies 0.00 eV higher, so near that a negative U isn't shown. No positive state was found to be stable in the gap.", "Counting from the valence-band top, the study from r²SCAN+rVV10's energies, in HSE06's gap of 0.4 eV, has (0/−2) at 0.12 eV. That puts (0/−2) 0.24 eV below HSE06's conduction-band bottom. Not all of that study's levels are settled.", "At a charge of −2, it has 6 Sb at 2.99 to 3.39 Å and 3 In at 3.12 Å, where In had 4 Sb at 2.82 Å (of which 1 Sb is now 4.47 Å away), and lies 2.5 Å off the site, and one Sb atom has moved 0.8 Å towards the defect's site. At a charge of 0, it has 4 Sb at 2.92 to 3.32 Å, where In had 4 Sb at 2.82 Å, and lies 1.3 Å off the site, and 2 Sb atoms have moved 0.7 Å off their sites.", "The defect's own relaxation in DD-RSH-CAM gained 0.01 eV at 0, 0.01 eV at −1 and 0.01 eV at −2. At a charge of 0 a carrier has a wide orbital, which in so small a cell gains up to 0.11 eV too much by exchange with itself, so it may be bound that much less.", "The following capture's numbers are only for information, and aren't settled, since one of its two states isn't counted as stable. At a charge of −2 the defect can capture a hole from the valence-band top, which frees 0.22 eV. Its luminescence isn't settled, since with the atoms held the charge of −1 didn't stay on the defect, so these numbers are only for information. The relaxation is −0.12 eV within the cell, and −0.10 eV with the correction for its size, which would put the emission's peak at 0.32 eV. This capture is at the level (−1/−2), 0.22 eV above the valence-band top and 0.22 eV below the conduction-band bottom. That isn't among the levels above, since the state at a charge of −1 misses being stable by 0.00 eV where it comes nearest. In that state, with one unpaired electron and 37% of the atoms' spin on one Sb, it has 4 Sb at 2.85 to 3.34 Å, where In had 4 Sb at 2.82 Å, and lies 1.3 Å off the site, and 2 Sb atoms have moved 0.6 to 0.7 Å off their sites.", "No run was made at a positive charge, since the search stops where PBEsol shows no level of the defect's own for more holes, so such a state isn't ruled out. That near the conduction-band bottom, and at so high a charge, (0/−2) may not lie in the gap at all, given the error of the correction for the cell's size."]}, "run_times": ["HSE06 single point, with a search for lower states, in our DFT code (54 atoms): 195 s on 8 vCPUs (AMD EPYC).", "HSE06 relaxation, with a search for lower states, in our DFT code, 5 runs (54 atoms): 96 to 1,236 s each on 8 vCPUs (AMD EPYC, Intel Xeon).", "HSE06 band edges of the host in our DFT code (2 atoms): 6 s on 16 vCPUs (AMD EPYC).", "DD-RSH-CAM single point, with a search for lower states, in our DFT code, 2 runs (54 atoms): 255 to 301 s each on 8 vCPUs (AMD EPYC).", "DD-RSH-CAM relaxation, with a search for lower states, in our DFT code, 4 runs (54 atoms): 141 to 1,186 s each on 8 vCPUs (AMD EPYC, Intel Xeon).", "DD-RSH-CAM band edges of the host in our DFT code (2 atoms): 6 s on 16 vCPUs (AMD EPYC).", "HSE06 single point of a reference in our DFT code, 2 runs (1 atoms): 14 to 15 s each on 8 vCPUs (AMD EPYC).", "r²SCAN+rVV10 single point, with a search for lower states, in our DFT code, 3 runs (54 atoms): 46 to 110 s each on 8 vCPUs (AMD EPYC, Intel Xeon).", "r²SCAN+rVV10 single point of a reference in our DFT code, 2 runs (1 atoms): 3 to 8 s each on 8 vCPUs (AMD EPYC, Intel Xeon)."]}